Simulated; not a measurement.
{"formula": "BaRu2O8", "space_group": "C2/m", "property": "orbital make-up of the electronic states", "method": {"name": "r²SCAN, with Löwdin's projections of the states", "program": "our DFT code", "known_error": "In our tests on 61 crystals, our DFT code and VASP agreed within 0.05 eV on a centre and 1 point on a share nine times in ten, but another choice of orbitals often changes a share by 10 to 60% of itself, and typically moves a centre by 0.1 eV, or by 0.3 for an early metal's d and 0.7 for a metal's p."}, "notes": ["Our DFT code projects the states on free atoms' orbitals, made orthogonal by Löwdin's method, and our own script averages over energy, so counts and shares are approximate.", "A shell's centre is the mean energy of the middle 80% of its filled states, over all its element's atoms, and its marks are the means around their 10% and 90% points. Its count includes its share of the bonds, so a formally empty shell has one too.", "What a shell has below the lowest energy that is counted, as in the 2s bands of N, O and F, is left out, so its count can be short.", "Energies are from the Fermi level, and states are counted down to −12 eV, or −17 for Ba 5p. A shell may have gaps between its marks, so its centre is a mean and needn't be a level. Weight in a distant band can pull a mark far out, and the centre too.", "Densities of states are of both spins, and are converged to about 5%, except beside narrow peaks and in dips. Those at the Fermi level are averaged over about 0.1 eV, so beside a steep edge they take in its tail.", "The rest of the states lies in shells that aren't named, such as most elements' outer s, or in no orbital, as between the atoms. Most metals' empty p shells aren't projected on, so their neighbours' counts and shares take in part of that weight.", "The empty d shell of Ba is projected on for the shares, and not for the counts.", "The d shell of Ba is wide enough to take in part of the neighbours' states, so its weight at the Fermi level can be too high.", "These states are calculated without spin–orbit coupling, which would split Ba 5p.", "The remaining notes are on the crystal's structure and ground state.", "Without a U, r²SCAN can turn an insulating oxide or halide with moments into a metal.", "r²SCAN can give a metal moments that are too large, or that the real one lacks, and can choose the wrong order."], "caution": "The crystal's structure or ground state is in some doubt; see the notes after the results.", "values": {"filled_shells": {"Ba 5p": {"electrons_per_atom": 5.9, "centre_eV": -12.27, "lower_mark_eV": -12.4, "upper_mark_eV": -11.4}, "Ru 4d": {"electrons_per_atom": 5.2, "centre_eV": -6.92, "lower_mark_eV": -7.4, "upper_mark_eV": -4.1}, "O 2p": {"electrons_per_atom": 4.6, "centre_eV": -4.21, "lower_mark_eV": -7.1, "upper_mark_eV": -2.6}}, "states_at_the_fermi_level_per_eV_per_atom": 0.57, "mean_states_per_eV_per_atom_in_ranges_from_the_fermi_level": {"−1.5 to 0 eV": 0.12, "−0.3 to 0 eV": 0.52, "0 to 0.3 eV": 0.52, "0 to 1.5 eV": 0.36}, "shares_at_the_fermi_level_percent": {"O 2p": 59, "Ru 4d": 37, "Ba 5d": 1, "the rest": 3}, "states_at_the_fermi_level_per_eV_per_atom_of_its_element": {"Ba 5d": 0.077, "Ru 4d": 1.17, "O 2p": 0.46}}, "structure": {"cell": {"a": 10.806, "b": 5.318, "c": 6.742, "beta": 111.63}, "sites": [["Ba", "2a", 0, 0, 0], ["Ru", "4i", 0.2115, 0, 0.694], ["O", "4i", 0.1666, 0, 0.4193], ["O", "4i", 0.3828, 0, 0.8186], ["O", "8j", 0.1442, 0.2507, 0.7802]], "relaxed_in": "r²SCAN", "starting_structure": "a calculated one from the Alexandria database"}, "ground_state": {"method": "r²SCAN", "program": "our DFT code", "energy_above_hull_meV_per_atom": 100, "magnetic_order": "ferromagnetic", "kind_of_order_is_decided_in_this_method": false}, "notes_on_the_results": {"notes": ["Within 1.5 eV of the Fermi level the density of states, per eV and atom and averaged over about 0.1 eV, is highest (0.69) at +0.85 eV. It stays above half of that from +0.53 to +1.03 eV. Unaveraged, it is under 0.002, as in a gap or a very light band, from about −2.32 to −0.47 eV.", "The remaining notes are on the crystal's structure and ground state.", "The magnetic order is undecided, since the lowest states are too close to rank with confidence.", "The ground state leaves out spin–orbit coupling, which is strong on Ru, and can change or remove the moments, and with them the order and any gap."]}, "run_times": {"this_property": ["Our DFT code, r²SCAN single point with density of states, 2 runs (11 atoms, 384 k-points, 2,156-point k-mesh for the density of states, spin-polarised): 67 to 68 s each on 16 vCPUs (AMD EPYC).", "Of these, the runs added for the analysis of the shells (methods run: r²SCAN) used 18 vCPU-minutes.", "Of these, the runs added for the analysis of the Fermi level (methods run: r²SCAN) used 18 vCPU-minutes.", "A calculation may also rest on runs that weren't added for it."]}}